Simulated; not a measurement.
{"formula": "SrNb8O14", "space_group": "Pbam", "property": "elastic stiffness", "method": {"name": "r²SCAN, from the stresses under strains of about 1% with the atoms relaxed, at 0 K", "program": "dft", "known_error": "In our tests of r²SCAN on semiconductors and insulators without moments, the bulk modulus was typically 6% from the measured one (167 crystals), and the shear modulus 4%, mostly too high (57)."}, "notes": ["The constants are the independent ones, in Voigt's notation, with x along a and y in the plane of a and b.", "The first three moduli are a polycrystal's, as Hill's means of Reuss's and Voigt's bounds, and they give the sound speeds and the Debye temperature. The hydrostatic bulk modulus is a single crystal's, in the limit of zero pressure. The minimum conductivity is Cahill's estimate of what vibrations alone would carry in the same solid fully disordered, at high temperature, and isn't the crystal's.", "An elastically stable crystal can still have unstable vibrations."], "caution": "The crystal's structure or ground state is in some doubt; see the notes after the results.", "values": {"bulk_modulus_GPa": 190, "shear_modulus_GPa": 108, "young_modulus_GPa": 272, "poisson_ratio": 0.26, "elastically_stable": true, "elastic_constants_GPa": {"C11": 231, "C12": 145, "C13": 120, "C22": 348, "C23": 134, "C33": 378, "C44": 117, "C55": 128, "C66": 126}, "density_g_per_cm3": 6.19, "hydrostatic_bulk_modulus_GPa": 186, "bulk_modulus_bounds_GPa": [186, 195], "shear_modulus_bounds_GPa": [104, 111], "universal_anisotropy_index": 0.41, "bulk_over_shear_modulus": 1.77, "young_moduli_along_x_y_z_GPa": [158, 247, 302], "linear_compressibilities_along_x_y_z_per_TPa": [2.93, 1.15, 1.3], "longitudinal_sound_speed_km_per_s": 7.35, "transverse_sound_speed_km_per_s": 4.17, "mean_sound_speed_km_per_s": 4.64, "debye_temperature_K": 598, "minimum_lattice_thermal_conductivity_W_per_m_K": 1.6}, "structure": {"cell": {"a": 9.255, "b": 10.281, "c": 5.949}, "sites": [["Sr", "2a", 0, 0, 0], ["Nb", "4g", 0.1195, 0.335, 0], ["Nb", "4h", 0.117, 0.8371, 0.5], ["Nb", "8i", 0.1253, 0.5767, 0.2313], ["O", "2b", 0, 0, 0.5], ["O", "2d", 0, 0.5, 0.5], ["O", "4g", 0.2365, 0.1514, 0], ["O", "4h", 0.233, 0.6802, 0.5], ["O", "8i", 0.0057, 0.7537, 0.2466], ["O", "8i", 0.2393, 0.9136, 0.2468]], "relaxed_in": "r²SCAN", "starting_structure": "a measured one from the Crystallography Open Database"}, "ground_state": {"method": "r²SCAN", "program": "dft", "energy_above_hull_meV_per_atom": 0, "magnetic_order": "none"}, "notes_on_the_results": {"notes": ["The remaining notes are on the crystal's structure and ground state.", "In r²SCAN, a gap as narrow as this crystal's is often half the real one, or less."]}, "run_times": {"this_property": ["r²SCAN relaxation in a fixed cell for the elastic constants, 6 runs (46 atoms, 462 k-points): from 11 min (7 steps) to 17 min (9 steps) on 16 vCPUs (AMD EPYC), summing to 89 min."]}}